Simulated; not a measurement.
{"formula": "Cu2GaSbS4", "space_group": "Pmn2_1", "property": "refractive index and optical absorption", "method": {"name": "r²SCAN by independent particles, moved to HSE06's gap, without excitons, local fields, phonons or spin–orbit coupling", "program": "dft", "known_error": "In our tests on 54 crystals with direct gaps over 1.2 eV, it missed the refractive index measured below the gap by 3% on average, while Abbe numbers were about a quarter too high, and absorption near the edge was often only half the measured."}, "notes": ["Local fields, which are strong in a molecule or a molecular ion, would lower the index most along its bonds, and can halve the birefringence. If p, d or f levels of Sb form a band edge, spin–orbit coupling mixes them, which can brighten a weak or forbidden transition, though not one that parity forbids.", "The onsets share the error of HSE06's gap. In our tests on 80 compounds of Cu or Ag, HSE06 missed the measured gap by 0.35 eV on average, and was usually too narrow.", "Coordinates of k are in the reciprocal axes of the conventional cell.", "The remaining notes are on the crystal's structure and ground state.", "r²SCAN puts Cu's and Ag's filled d levels too high, so such a compound's gap is typically 0.6 to 1.1 eV too narrow, and can close."], "structure": {"cell": {"a": 7.801, "b": 6.525, "c": 6.525}, "sites": [["Cu", "4b", 0.2479, 0.1736, 0], ["Ga", "2a", 0, 0.3195, 0.4976], ["Sb", "2a", 0, 0.6622, 0.9985], ["S", "2a", 0, 0.2931, 0.8517], ["S", "2a", 0, 0.6584, 0.4285], ["S", "4b", 0.2253, 0.1476, 0.3503]], "relaxed_in": "r²SCAN", "starting_structure": "a calculated one from the Alexandria database"}, "values": {"refractive_index_at_long_wavelengths": 3.07, "electronic_permittivity": 9.44, "refractive_index_at_589_nm": 3.81, "refractive_index_at_589_nm_by_polarisation": {"along a": 4.21, "along b": 3.49, "along c": 3.72}, "birefringence_at_long_wavelengths": 0.193, "birefringence_at_589_nm": 0.726, "abbe_number": null, "onset_of_direct_absorption_at_1_per_μm_eV": 1.69, "onset_above_band_gap_eV": 0.41, "onset_of_direct_absorption_at_10_per_μm_eV": 1.89, "direct_absorption_at_589_nm_per_μm": 20, "efficiency_of_an_ideal_solar_cell_0.5_μm_thick_by_direct_absorption_percent": 20.7}, "ground_state": {"method": "r²SCAN", "program": "dft", "energy_above_hull_meV_per_atom": 113, "magnetic_order": "none"}, "notes_on_the_results": {"notes": ["Every transition is moved up by 0.55 eV, which makes the least direct gap 1.62 eV, as in HSE06. The band gap in HSE06 is 1.28 eV, and without phonons nothing is absorbed between the two.", "The transition across r²SCAN's least direct gap, at a point near k = (0, 0.06, 0.41), is weak: its Kane energy 2|p|²/m is 0.05 eV, as a mean over polarisations (0.00 along a, 0.12 along b and 0.03 along c). No transition at that point up to 3.0 eV higher has a mean Kane energy of 1 eV.", "The polarisations' onsets lie close together: their spread, from where one reaches 1 per μm to where all do, is 0.05 eV.", "Up to 9 eV, the mean ε₂, smoothed by 0.1 eV, has peaks of 7.1 at 2.2 eV, 11 at 3.1 eV and 10 at 6.3 eV.", "Light of 589 nm lies above the direct gap, so the index there is the real part of a complex one, which we haven't tested and which can change fast with the wavelength. The mean index doesn't rise from 656 nm to 486, where it is 3.97 and 3.45, so it has no Abbe number.", "Sunlight (AM1.5G) offers 36.4 mA/cm² above the band gap of 1.28 eV, of which a film 500 nm thick on a mirror, with no reflection at its front, absorbs 23.2 by direct transitions. With only the radiative loss of a perfect absorber with that gap, a film's efficiency would be 20.7%. With so indirect a gap a real film also absorbs with a phonon's help, as silicon does, and could be far more efficient."]}, "run_times": {"this_property": ["HSE06 single point with band energies (16 atoms, 54 k-points, bands at 12 k-points): 74 s on 16 vCPUs (AMD EPYC).", "HSE06 single point (16 atoms, 54 k-points): 33 s on 16 vCPUs (AMD EPYC).", "r²SCAN single point with independent-particle optics (16 atoms, 96 k-points, 48-point k-mesh for the optics, 154 bands, k·p interpolation between the k-points): 98 s on 4 vCPUs (AMD EPYC).", "r²SCAN single point with independent-particle optics (16 atoms, 96 k-points, 1 k-point for the optics, 23 empty bands): 54 s on 4 vCPUs (AMD EPYC).", "Together these used 39 vCPU-minutes."]}}